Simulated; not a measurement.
{"formula": "InSe3", "space_group": "P1", "property": "refractive index and optical absorption", "method": {"name": "r²SCAN+rVV10 by independent particles, moved to HSE06's gap, without excitons, local fields, phonons or spin–orbit coupling", "program": "dft", "known_error": "In our tests on 54 crystals with direct gaps over 1.2 eV, it missed the refractive index measured below the gap by 3% on average, while Abbe numbers were about a quarter too high, and absorption near the edge was often only half the measured."}, "notes": ["Local fields would lower the index and the absorption most for light polarised perpendicular to its layers. In our tests on four layered semiconductors, that index less the one within the layers was 0.2 to 0.6 too high, so a large birefringence may be half the real one, and a small one many times too small or of the wrong sign.", "The onsets share the error of HSE06's gap. In our tests on 150 semiconductors to which it gave 1 to 4 eV, HSE06 missed the measured gap by 0.3 eV on average, and was up to about 1 eV too narrow in ionic ones.", "Coordinates of k are in the reciprocal axes of the conventional cell."], "caution": "Some of these results are doubtful; see the notes after them.", "values": {"refractive_index_at_long_wavelengths": 2.95, "electronic_permittivity": 8.69, "refractive_index_at_589_nm": 3.5, "refractive_index_at_589_nm_by_polarisation": {"at 25° from a": 3.24, "at 8° from b": 3.41, "at 36° from c": 3.83}, "birefringence_at_long_wavelengths": 0.321, "birefringence_at_589_nm": 0.594, "abbe_number": null, "onset_of_direct_absorption_at_1_per_μm_eV": 1.44, "onset_above_band_gap_eV": 0.03, "onset_of_direct_absorption_at_10_per_μm_eV": 2.37, "direct_absorption_at_589_nm_per_μm": 3.8, "efficiency_of_an_ideal_solar_cell_0.5_μm_thick_by_direct_absorption_percent": 30.3}, "structure": {"cell": {"a": 4.102, "b": 7.622, "c": 8.078, "alpha": 67.22, "beta": 84, "gamma": 81}, "sites": [["In", "1a", 0, 0, 0], ["In", "1a", 0.4339, 0.4613, 0.7293], ["Se", "1a", 0.2597, 0.8247, 0.5396], ["Se", "1a", 0.4144, 0.5359, 0.2465], ["Se", "1a", 0.4706, 0.2672, 0.5252], ["Se", "1a", 0.5559, 0.9015, 0.8641], ["Se", "1a", 0.9059, 0.3609, 0.9621], ["Se", "1a", 0.9793, 0.7258, 0.347]], "relaxed_in": "r²SCAN+rVV10", "starting_structure": "a calculated one from the Alexandria database"}, "ground_state": {"method": "r²SCAN+rVV10", "program": "dft", "energy_above_hull_meV_per_atom": 85, "magnetic_order": "none"}, "notes_on_the_results": {"notes": ["Every transition is moved up by 0.49 eV, which makes the least direct gap 1.42 eV, as in HSE06. That is also its band gap, to within 0.02 eV.", "The transition across r²SCAN+rVV10's least direct gap, at the zone-boundary point k = (0, 0, 0.5), is weak: its Kane energy 2|p|²/m is 0.16 eV, as a mean over polarisations. The first transition at that point whose mean Kane energy is 1 eV or more lies 1.81 eV higher.", "Some polarisation reaches 1 per μm at 1.42 eV, and at 1.62 eV all of them do, a spread of 0.20 eV. The first polarisation lies at 33° from a and the last at 53° from c, 80° apart.", "Up to 8 eV, the mean ε₂, smoothed, has peaks of 14 at 3.5 eV and 6.7 at 7.3 eV.", "Light of 589 nm lies above the direct gap, so the index there is the real part of a complex one, which we haven't tested and which can change fast with the wavelength. The mean index rises by 0.4206 from 656 to 486 nm, for an Abbe number of 6.0, which doesn't count, since the crystal absorbs at or near those wavelengths.", "Sunlight (AM1.5G) offers 32.8 mA/cm² above the band gap of 1.40 eV, of which a film 500 nm thick on a mirror, with no reflection at its front, absorbs 29.8. With only the radiative loss of a perfect absorber with that gap, a film's efficiency would be 30.3%.", "The remaining notes are on the crystal's structure and ground state.", "Another structure of this formula, one from Alexandria in space group P1 too but with its atoms arranged differently, lies 22 meV per atom below the crystal.", "At its size, the gap in r²SCAN+rVV10 is typically 20 to 40% too narrow, by our tests, and can be under half the real one."]}, "run_times": {"this_property": ["HSE06 single point with band energies (8 atoms, 72 k-points, bands at 7 k-points): 58 s on 16 vCPUs (AMD EPYC).", "r²SCAN+rVV10 single point with independent-particle optics, 2 runs (8 atoms, 160 k-points): 26 s (1 k-point for the optics, 14 empty bands) and 3.4 min (42 empty bands) on 16 vCPUs (AMD EPYC).", "Together these used 77 vCPU-minutes."]}}